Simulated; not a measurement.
{"material": "P6/mmm TaB₂(0001) on P4/mmm MnPt(110)", "family": "joints between two conductors", "design": {"substrate": "MnPt", "film": "TaB2", "fit": 1}, "method": "One abrupt interface between two stoichiometric slabs in vacuum, at 0 K, with the film strained to the substrate. Indices are on the axes of each space group's standard setting. Each crystal was relaxed beforehand in r²SCAN+rVV10 in VASP. The learned potential PET-MAD ranked its faces and endings, and with D3 chose the arrangement, and but for magnetic metals and some other magnets set the film's thinning and inner displacements and each slab's far face, which DFT holds as they are. r²SCAN+rVV10 in our DFT code (PAW, 480 eV, dipole correction) relaxed up to 6 Å on each side of the interface, and the same atoms of each slab alone, for up to three pairs of endings. The values are those of the pair with the highest work of separation less the cost of its two cuts, which is the potential's less what the bare slabs gain in DFT.", "check_against_measurements": {"summary": "The works were compared with published values for 30 pairs. The 6 pairs of solid elements, whose values rest on estimated surface energies, were 0.27 J/m² off (root mean square), but the 24 of a metal on a carbide, nitride or boride, mostly measured as liquid drops and then raised by 28% (the median by which the solid metals' calculated surface energies exceed their liquids' measured surface tensions), were 1.3 J/m² too high on average, and their differences hardly beat predicting none (1.15 against 1.26 J/m²). The work functions of 41 faces, nearly all of elements, were 0.31 eV off, and 0.11 eV too low on average. Works between other compounds, and the distance, are unchecked. About a fifth of the library was added after this comparison: most of its magnets, ordered alloys and semimetals, every crystal of over 24 atoms, and those with Pr, Nd or a noble gas.", "properties": {"work of separation": {"bar": "missed, with an error in a change of 1.18 J/m², against a bar of 0.45 and 1.44 for predicting no change", "least_change_taken_as_resolved": "1.45 J/m²"}, "contact potential": {"bar": "missed, with an error in a change of 0.41 eV, against a bar of 0.30 and 0.82 for predicting no change", "least_change_taken_as_resolved": "0.45 eV"}}}, "warnings": ["r²SCAN often makes a magnetic metal's moments too large, as it may MnPt's.", "Nothing tests how far the two crystals would react in time, or whether this interface could be grown. Other faces, endings or oxygen contents can give very different values."], "substrate": {"formula": "MnPt", "space_group": "P4/mmm", "lattice_lengths_A": [2.826, 2.826, 3.649], "face": "(110)", "cells_in_the_ending": 1, "outer_planes_before_relaxing": "MnPt, MnPt at 2.0 Å", "on_the_relaxed_bare_face": "each element's outermost atom lies at a depth of 0.0 Å for Mn and 0.2 Å for Pt", "bare_work_function_eV": 4.58}, "film": {"formula": "TaB2", "space_group": "P6/mmm", "lattice_lengths_A": [3.082, 3.082, 3.31], "face": "(0001)", "cells_in_the_ending": 1, "outer_planes_before_relaxing": "Ta, B₂ at 1.7 Å", "on_the_relaxed_bare_face": "each element's outermost atom lies at a depth of 0.0 Å for Ta and 1.5 Å for B", "note": "The lattice lengths are the unstrained crystal's, and the bare levels the strained film's.", "bare_work_function_eV": 4.91}, "fit": "7 cells of TaB₂(0001) on 4 of MnPt(110), with [1-540] along [1-10], in 58.3 Å² and 132 atoms; the film is strained by +3.3% and −2.0% in the plane and −0.4% along its normal", "values": {"work_of_separation_J_per_m2": 5.06, "shortest_distance_across_A": 2.66, "contact_potential_eV": 0.33}, "standard_errors": {}, "definitions": {"work_of_separation_J_per_m2": "The energy to part the interface into two relaxed slabs, with the film still strained.", "shortest_distance_across_A": "The shortest distance between an atom of the substrate and one of the film.", "contact_potential_eV": "The film's work function less the substrate's, on the bare faces that join."}, "search": ["the learned potential PET-MAD, with D3's dispersion, relaxed 32 placings of 2 pairs of endings, and has a work of separation of 6.09 J/m² for this one", "MnPt ends, before relaxing and in one cell of its face, in MnPt, MnPt at 2.0 Å", "TaB₂ ends, before relaxing and in one cell of its face, in Ta, B₂ at 1.7 Å", "MnPt's (110) is (100) on the fcc-like axes that are often used for it", "the potential has no spin, and was given V in place of Mn", "in the search, magnetic MnPt kept its bulk's structure throughout"], "other_endings": [], "bonding": "shortest distance across 2.66 Å (Ta–Pt, the film's atom first); contacts within 1.17 times their covalent radii and 0.7 Å of both atoms' shortest: Ta–Pt 20.6 per nm² at 2.66–3.38 Å, Ta–Mn 20.6 per nm² at 2.72–3.26 Å", "magnetism": ["bulk MnPt is antiferromagnetic, with 4.0 µB on Mn, which came lowest from 6 collinear starts in VASP's r²SCAN before it was relaxed, by 72 meV for each magnetic atom; longer and non-collinear orders weren't tried, and the real crystal's may differ", "in our DFT code's spheres, which differ from VASP's, its magnetic atoms nearest the interface have 3.8 µB on Mn, against 4.2 µB on Mn at the bare face; inside the slab they have 4.0 µB on Mn", "MnPt's cells are counted as magnetic ones, and its slab's moments needn't cancel", "with spins started as in the bulk, the joined cell has −1.8 µB, and its parts −0.1"], "moments_of_the_structures_atoms_bohr_magnetons": [-0.03, -4.23, 4.04, -0.02, -0.0, -4.02, 4.01, -0.0, 0.03, -3.96, 3.85, 0.06, -0.04, -4.23, 4.04, -0.02, -0.0, -4.02, 4.0, -0.0, 0.03, -3.95, 3.84, 0.06, -0.03, -4.23, 4.04, -0.02, -0.0, -4.03, 4.01, 0.0, 0.03, -3.95, 3.85, 0.09, -0.03, -4.23, 4.04, -0.01, -0.0, -4.02, 4.0, -0.0, 0.03, -3.96, 3.84, 0.08, 0.0, 0.0, 0.0, 0.0, 0.0, 0.0, -0.0, -0.0, 0.01, 0.0, 0.0, -0.07, 0.0, 0.0, 0.0, 0.0, 0.0, 0.0, 0.0, -0.0, 0.0, 0.0, -0.0, -0.05, 0.0, 0.0, 0.0, 0.0, 0.0, 0.01, -0.0, -0.0, 0.0, 0.0, 0.0, -0.07, 0.0, 0.0, 0.0, 0.0, 0.0, -0.0, 0.0, 0.0, 0.01, -0.0, 0.0, -0.06, 0.0, 0.0, 0.0, 0.0, 0.0, -0.0, 0.0, 0.0, 0.01, -0.0, -0.0, -0.06, 0.0, 0.0, 0.0, 0.0, 0.0, 0.0, 0.0, 0.0, 0.01, -0.0, -0.0, -0.07, 0.0, 0.0, 0.0, 0.0, 0.0, 0.0, -0.0, -0.0, 0.0, 0.0, 0.0, -0.05], "structure": {"cell_A": [[0.0, 7.992, 0.0], [-7.298, -3.996, 0.0], [0.0, 0.0, 38.4]], "symbols": "Pt Mn Mn Pt Pt Mn Mn Pt Pt Mn Mn Pt Pt Mn Mn Pt Pt Mn Mn Pt Pt Mn Mn Pt Pt Mn Mn Pt Pt Mn Mn Pt Pt Mn Mn Pt Pt Mn Mn Pt Pt Mn Mn Pt Pt Mn Mn Pt B B Ta B B Ta B B Ta B B Ta B B Ta B B Ta B B Ta B B Ta B B Ta B B Ta B B Ta B B Ta B B Ta B B Ta B B Ta B B Ta B B Ta B B Ta B B Ta B B Ta B B Ta B B Ta B B Ta B B Ta B B Ta B B Ta B B Ta B B Ta", "substrate_atoms": 48, "positions_from_the_learned_potential_A": [[-1.82, 0.0, 7.41], [-3.65, 2.0, 7.41], [-3.65, 0.0, 9.41], [-1.82, 2.0, 9.41], [-1.82, 0.0, 11.41], [-3.65, 2.0, 11.41], [-3.65, 0.0, 13.41], [-1.82, 2.0, 13.41], [-1.82, 0.0, 15.41], [-3.65, 2.0, 15.41], [-3.65, 0.0, 17.4], [-1.82, 2.0, 17.4], [-1.82, 4.0, 7.41], [-3.65, 5.99, 7.41], [-3.65, 4.0, 9.41], [-1.82, 5.99, 9.41], [-1.82, 4.0, 11.41], [-3.65, 5.99, 11.41], [-3.65, 4.0, 13.41], [-1.82, 5.99, 13.41], [-1.82, 4.0, 15.41], [-3.65, 5.99, 15.41], [-3.65, 4.0, 17.4], [-1.82, 5.99, 17.4], [-5.47, 4.0, 7.41], [0.0, 2.0, 7.41], [0.0, 0.0, 9.41], [-5.47, -2.0, 9.41], [-5.47, 4.0, 11.41], [0.0, 2.0, 11.41], [0.0, 0.0, 13.41], [-5.47, -2.0, 13.41], [-5.47, 4.0, 15.41], [0.0, 2.0, 15.41], [0.0, 0.0, 17.4], [-5.47, -2.0, 17.4], [-5.47, 0.0, 7.41], [0.0, 5.99, 7.41], [0.0, 4.0, 9.41], [-5.47, 2.0, 9.41], [-5.47, 0.0, 11.41], [0.0, 5.99, 11.41], [0.0, 4.0, 13.41], [-5.47, 2.0, 13.41], [-5.47, 0.0, 15.41], [0.0, 5.99, 15.41], [0.0, 4.0, 17.4], [-5.47, 2.0, 17.4], [-1.47, 5.71, 30.99], [-3.22, 5.13, 30.99], [-2.87, -1.14, 29.37], [-1.48, 5.71, 27.74], [-3.22, 5.14, 27.74], [-2.87, -1.14, 26.11], [-1.48, 5.71, 24.46], [-3.22, 5.14, 24.46], [-2.86, -1.15, 22.81], [-1.48, 5.7, 21.18], [-3.23, 5.12, 21.18], [-2.91, -1.15, 19.64], [-3.56, 3.43, 30.99], [-5.3, 2.85, 30.99], [-4.95, 4.57, 29.37], [-3.56, 3.43, 27.74], [-5.3, 2.85, 27.74], [-4.95, 4.57, 26.11], [-3.56, 3.43, 24.46], [-5.3, 2.86, 24.46], [-4.95, 4.56, 22.81], [-3.56, 3.42, 21.18], [-5.31, 2.84, 21.18], [-4.99, 4.53, 19.63], [-0.43, 2.86, 30.99], [-2.18, 2.28, 30.99], [-1.83, 4.0, 29.37], [-0.43, 2.86, 27.74], [-2.18, 2.28, 27.74], [-1.83, 4.0, 26.11], [-0.43, 2.86, 24.46], [-2.18, 2.29, 24.46], [-1.82, 4.0, 22.81], [-0.43, 2.87, 21.18], [-2.17, 2.29, 21.18], [-1.83, 4.0, 19.57], [-5.64, 1.15, 30.99], [-0.09, 4.56, 30.99], [-7.04, 2.28, 29.37], [-5.65, 1.14, 27.74], [-0.09, 4.57, 27.74], [-7.04, 2.28, 26.11], [-5.65, 1.14, 24.46], [-0.09, 4.57, 24.46], [-7.04, 2.28, 22.81], [-5.64, 1.15, 21.18], [-0.09, 4.57, 21.18], [-7.08, 2.28, 19.6], [-2.51, 0.57, 30.99], [-4.26, -0.01, 30.99], [-3.91, 1.71, 29.37], [-2.52, 0.57, 27.74], [-4.26, 0.0, 27.74], [-3.91, 1.71, 26.11], [-2.52, 0.57, 24.46], [-4.26, 0.0, 24.46], [-3.91, 1.72, 22.81], [-2.51, 0.57, 21.18], [-4.26, 0.01, 21.2], [-3.87, 1.71, 19.6], [-6.68, 4.0, 30.99], [-1.13, -0.58, 30.99], [-0.78, 1.14, 29.37], [-6.69, 4.0, 27.74], [-1.13, -0.57, 27.74], [-0.78, 1.14, 26.11], [-6.69, 4.0, 24.46], [-1.13, -0.57, 24.46], [-0.79, 1.15, 22.81], [-6.69, 3.99, 21.2], [-1.14, -0.57, 21.18], [-0.75, 1.15, 19.65], [-4.6, -1.71, 30.99], [-6.35, -2.29, 30.99], [-6.0, -0.57, 29.37], [-4.6, -1.71, 27.74], [-6.35, -2.28, 27.74], [-6.0, -0.57, 26.11], [-4.6, -1.71, 24.46], [-6.35, -2.28, 24.46], [-6.0, -0.56, 22.81], [-4.61, -1.71, 21.19], [-6.34, -2.28, 21.18], [-5.96, -0.53, 19.63]], "relaxed_positions_A": [[-1.82, 0.0, 7.41], [-3.65, 2.0, 7.41], [-3.65, 0.0, 9.41], [-1.82, 2.0, 9.41], [-1.82, 0.0, 11.41], [-3.65, 2.0, 11.41], [-3.65, 0.01, 13.41], [-1.82, 1.99, 13.4], [-1.83, 0.0, 15.41], [-3.65, 2.0, 15.4], [-3.69, -0.01, 17.35], [-1.88, 2.01, 17.42], [-1.82, 4.0, 7.41], [-3.65, 5.99, 7.41], [-3.65, 4.0, 9.41], [-1.82, 5.99, 9.41], [-1.82, 4.0, 11.41], [-3.65, 5.99, 11.41], [-3.65, 3.99, 13.39], [-1.83, 6.0, 13.4], [-1.83, 4.0, 15.35], [-3.65, 6.0, 15.44], [-3.61, 4.02, 17.36], [-1.77, 5.99, 17.42], [-5.47, 4.0, 7.41], [0.0, 2.0, 7.41], [0.0, 0.0, 9.41], [-5.47, -2.0, 9.41], [-5.47, 4.0, 11.41], [0.0, 2.0, 11.41], [-0.0, -0.0, 13.41], [-5.47, -2.0, 13.42], [-5.46, 3.97, 15.38], [-0.0, 2.0, 15.44], [0.03, 0.01, 17.35], [-5.47, -2.0, 17.41], [-5.47, 0.0, 7.41], [0.0, 5.99, 7.41], [0.0, 4.0, 9.41], [-5.47, 2.0, 9.41], [-5.47, 0.0, 11.41], [0.0, 5.99, 11.41], [0.0, 4.0, 13.39], [-5.47, 2.0, 13.39], [-5.49, 0.02, 15.38], [-0.0, 5.99, 15.4], [-0.05, 3.98, 17.36], [-5.48, 2.0, 17.45], [-1.47, 5.71, 31.02], [-3.22, 5.13, 31.02], [-2.87, -1.14, 29.4], [-1.48, 5.71, 27.77], [-3.22, 5.14, 27.77], [-2.87, -1.14, 26.14], [-1.48, 5.71, 24.49], [-3.22, 5.14, 24.49], [-2.87, -1.14, 22.86], [-1.48, 5.71, 21.2], [-3.24, 5.13, 21.17], [-2.87, -1.16, 19.69], [-3.56, 3.43, 31.02], [-5.31, 2.85, 31.02], [-4.96, 4.57, 29.4], [-3.56, 3.43, 27.77], [-5.31, 2.85, 27.77], [-4.96, 4.57, 26.14], [-3.56, 3.43, 24.49], [-5.3, 2.86, 24.49], [-4.95, 4.57, 22.85], [-3.56, 3.42, 21.19], [-5.32, 2.84, 21.19], [-5.01, 4.53, 19.65], [-0.43, 2.86, 31.02], [-2.18, 2.28, 31.02], [-1.83, 4.0, 29.4], [-0.44, 2.86, 27.77], [-2.18, 2.28, 27.77], [-1.83, 4.0, 26.14], [-0.44, 2.85, 24.49], [-2.18, 2.29, 24.49], [-1.83, 4.0, 22.85], [-0.41, 2.87, 21.17], [-2.18, 2.29, 21.2], [-1.83, 4.0, 19.62], [-5.64, 1.14, 31.02], [-0.09, 4.56, 31.02], [-7.04, 2.28, 29.4], [-5.65, 1.14, 27.77], [-0.09, 4.57, 27.77], [-7.04, 2.28, 26.14], [-5.65, 1.14, 24.49], [-0.09, 4.57, 24.49], [-7.04, 2.28, 22.85], [-5.64, 1.15, 21.19], [-0.1, 4.57, 21.19], [-7.09, 2.27, 19.63], [-2.52, 0.57, 31.02], [-4.26, -0.01, 31.02], [-3.91, 1.71, 29.4], [-2.52, 0.57, 27.77], [-4.26, 0.0, 27.77], [-3.91, 1.71, 26.14], [-2.52, 0.57, 24.49], [-4.26, 0.0, 24.49], [-3.91, 1.71, 22.85], [-2.51, 0.57, 21.2], [-4.27, 0.01, 21.2], [-3.87, 1.73, 19.63], [-6.69, 4.0, 31.02], [-1.14, -0.58, 31.02], [-0.79, 1.14, 29.4], [-6.69, 4.0, 27.77], [-1.14, -0.57, 27.77], [-0.79, 1.14, 26.14], [-6.69, 4.0, 24.49], [-1.14, -0.57, 24.49], [-0.78, 1.14, 22.86], [-6.69, 3.99, 21.2], [-1.14, -0.57, 21.2], [-0.78, 1.16, 19.69], [-4.6, -1.71, 31.02], [-6.35, -2.29, 31.02], [-6.0, -0.57, 29.4], [-4.61, -1.71, 27.77], [-6.35, -2.28, 27.77], [-6.0, -0.57, 26.14], [-4.61, -1.71, 24.49], [-6.35, -2.28, 24.49], [-6.0, -0.57, 22.85], [-4.61, -1.71, 21.19], [-6.34, -2.28, 21.19], [-5.94, -0.53, 19.65]], "largest_force_eV_per_A": 0.079}, "run_times": ["structure search with the learned potential PET-MAD and D3 (132 atoms): 170 s on 16 vCPUs (AMD EPYC).", "r²SCAN+rVV10 relaxation of a slab in our DFT code, 3 runs (48 to 132 atoms): 46 to 385 s each on 16 vCPUs (AMD EPYC).", "r²SCAN+rVV10 single point of a slab in our DFT code (132 atoms): 432 s on 60 vCPUs (Intel Xeon).", "r²SCAN+rVV10 single point of a slab in our DFT code, 2 runs (48 to 84 atoms): 62 to 132 s each on 16 vCPUs (AMD EPYC, Intel Xeon)."]}